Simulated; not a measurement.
{"formula": "Ba2MgWO6", "space_group": "Fm-3m", "property": "an insulator's quasiparticle gap, as photoemission measures it", "method": {"name": "G₀W₀, starting from the crystal as relaxed in r²SCAN", "program": "dft", "settings": {"start": "r²SCAN"}, "as_run": ["G₀W₀ from r²SCAN, by the DFT code, on the structure that r²SCAN relaxed in the DFT code, with the screening's full dependence on frequency and without spin–orbit coupling or phonons."], "by_quantity": ["band gap, least direct gap: G₀W₀ from r²SCAN"], "in_general": "One step of many-body perturbation theory corrects a starting functional's band edges for screened exchange and correlation. Excitons, phonons and spin–orbit coupling, which usually lower absorption edges, are left out. Started from r²SCAN it averaged 0.1 eV above 24 simple solids' measured gaps, and started from HSE06 0.3, scattering by 0.2. From r²SCAN, shallow filled d levels left gaps too narrow, by 1.4 eV in CuCl and 0.5 in ZnO, probably partly because our basis is incomplete. The DFT code calculates the quasiparticle levels. Our own scripts extrapolate them in plane waves and k-points, interpolate the corrections onto the crystal's denser bands, and for heavy atoms may estimate spin–orbit coupling from its effect in r²SCAN."}, "notes": ["G₀W₀ from r²SCAN, by the DFT code, on the structure that r²SCAN relaxed in the DFT code, with the screening's full dependence on frequency and without spin–orbit coupling or phonons."], "values": {"band_gap_by_G₀W₀_from_r²SCAN_in_eV": 4.78, "least_direct_gap_by_G₀W₀_from_r²SCAN_in_eV": 4.84, "excess_of_the_least_direct_gap_over_the_band_gap_by_G₀W₀_from_r²SCAN_in_eV": 0.06}, "structure": {"cell": {"a": 8.113}, "sites": [["Ba", "8c", 0.25, 0.25, 0.25], ["Mg", "4a", 0, 0, 0], ["W", "4b", 0.5, 0.5, 0.5], ["O", "24e", 0.262, 0, 0]], "relaxed_in": "r²SCAN", "starting_structure": "a measured one from the Crystallography Open Database"}, "notes_on_the_results": {"notes": ["Band gap by G₀W₀: 4.78 eV, indirect, from Γ to X. The least direct gap is 4.84 eV, at X. Other k-points, in another valley or along a flat band, lie so near an edge in energy that whether the gap is direct is too close to tell. Taken at face value, the valence band is 0.03 eV lower at a point near k = (0.5, 0, 0) than at Γ. Here k is in the reciprocal axes of the conventional cell.", "In r²SCAN, G₀W₀'s two edge states lie 3.33 eV apart. With bare exact exchange in place of r²SCAN's exchange and correlation they would lie 13.3 eV apart, so screening takes back 8.5 eV. The quasiparticles' weights Z are 0.76 at the top and 0.81 at the bottom.", "Convergence: 64 k-points, with the screening and the empty bands cut off at 100 eV, give an unconverged 4.58 eV. Extrapolating the mesh, from 16 and 64 points, changes that by 0.00 eV. Extrapolating the basis, by runs with harder PAW files and cutoffs of up to 400 eV on a coarser mesh, and by a remainder that is fitted to higher cutoffs in small cells, changes it by +0.19 eV. The numerical error is about ±0.06 eV, mostly from the basis.", "Spin–orbit coupling narrows r²SCAN's gap by 0.03 eV, and with its effect on each edge G₀W₀ would give about 4.75 eV."], "on_the_method": {"caveats": ["The numerical error is about ±0.06 eV, mostly from the basis."], "uncertainty_of_the_calculation": {"band gap": "0.06 eV"}}}, "run_times": {"this_calculation": ["G₀W₀@r²SCAN quasiparticle energies with their ground state, 5 runs (10 atoms): from 9 s (4 k-points, 343 bands, 100 eV screening cutoff) to 2.0 min (4 k-points, 1,318 bands, 260 eV screening cutoff) on 4 vCPUs (AMD EPYC), summing to 4.8 min.", "G₀W₀@r²SCAN quasiparticle energies with their ground state (10 atoms, 4 k-points, 2,472 bands, 400 eV screening cutoff): 2.8 min on 16 vCPUs (AMD EPYC).", "r²SCAN single point with band energies (10 atoms, 4×4×4 k-mesh, bands at 4 k-points): 2 s on 4 vCPUs (AMD EPYC).", "r²SCAN+SOC single point with band energies (10 atoms, 4×4×4 k-mesh, with a search for the band edges over many further k-points): 15 s on 16 vCPUs (AMD EPYC).", "Together these used 67 vCPU-minutes."]}}